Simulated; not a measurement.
{"material": "amorphous Si₅₈Al₂₄Sr₁₁B₇ oxide", "family": "silicate glasses and oxynitrides", "design": {"base": "Si", "second": "Sr", "second_percent": 11, "third": "B", "third_percent": 7, "fourth": "Al", "fourth_percent": 24, "nitrogen": 0}, "nominal_atomic_percent": {"Al": 8.78, "B": 2.56, "O": 63.44, "Si": 21.21, "Sr": 4.02}, "method": "One cell of this glass, which learned potentials quenched from the melt and DFT then relaxed. One cell's values scatter about the glass's. Springs kept the hot anions from pairing. So fast a quench leaves more disorder than a real glass has, and the composition may really crystallise or unmix. VASP then calculated the cells in r²SCAN+rVV10 at one k-point, without spin. A cell counts as relaxed if no force is over 0.15 eV/Å. A learned potential proposes how the ions follow a strain or a field, and directions in which it slides are pinned. That can leave one cell's modulus a fifth too high. The moduli are Voigt's averages, an upper bound. Neighbours are counted within 1.32 times the cation's usual distance to its three nearest anions, and their means are over the cations. The mean bond length averages each kind of bond's median. The formation energy is from the elements' crystals and molecules, whose runs had their own cutoff and k-meshes, with no correction. The electrons' responses are plain r²SCAN's. The spectrum is of independent electrons on a finer mesh, with the empty bands raised by HSE06's shift. Tauc's line is fitted where α is 30,000 to 200,000 per cm, and no gap is given where it ends well below the cells' lowest transitions. The index is at 633 nm, from ε∞ in a finite field, with that spectrum's dispersion.", "check_against_measurements": {"summary": "Against measurements on dense films and bulk glasses of oxides and oxynitrides, this method's mean error, and its root-mean-square error in a change, were: density 1% low and 5% (45 cases); Young's modulus 18% low and 21% (29 cases); index 1% high and 3% (34 cases); dielectric constant κ 3% low and 37% (76 cases); Tauc gap 13% low and 23% (31 cases, and 1 with no value). Over amorphous materials of all sorts, they were 1% high and 2% for 50 bond lengths, and 1% high and 13% for 53 coordination numbers. No formation energy or thermal conductivity was compared.", "properties": {"density": {"bar": "met", "least_change_taken_as_resolved": "12%"}, "Young's modulus": {"bar": "missed, with an error in a change of 21% (23% among films), against a bar of 11% and 64% for predicting no change", "least_change_taken_as_resolved": "26%"}, "refractive index": {"bar": "missed, with an error in a change of 4.1% among films, against a bar of 3.5% and 19% for predicting no change", "least_change_taken_as_resolved": "7%"}, "dielectric constant κ": {"bar": "missed, with an error in a change of 37% (45% among films), against a bar of 15% and 90% for predicting no change", "least_change_taken_as_resolved": "57%"}, "Tauc gap": {"bar": "missed, with an error in a change of 23%, against a bar of 9% and 39% for predicting no change", "least_change_taken_as_resolved": "26%"}, "mean bond length": {"bar": "missed, with an error in a change of 2.7% among films, against a bar of 2% and 22% for predicting no change", "least_change_taken_as_resolved": "4%"}, "mean coordination number": {"bar": "missed, with an error in a change of 13% (15% among films), against a bar of 10% and 69% for predicting no change", "least_change_taken_as_resolved": "17%"}}}, "atoms_in_the_cell": {"Al": 9, "B": 3, "O": 64, "Si": 21, "Sr": 4}, "density_g_per_cm3": 2.627, "youngs_modulus_gpa": 69.114, "mean_coordination": 4.432, "mean_bond_length_angstrom": 1.857, "formation_energy_ev_per_atom": -3.044, "static_dielectric_constant": 5.893, "refractive_index": 1.53, "tauc_gap_ev": 6.825, "bulk_modulus_gpa": 33.948, "shear_modulus_gpa": 29.773, "electronic_dielectric_constant": 2.313, "hse06_gap_between_levels_at_gamma_ev": 5.586, "failures": [], "structure_from_the_learned_potential": {"cubic_cell_side_angstrom": 11.258, "positions_angstrom": {"Al": [[10.673, 2.885, 4.065], [8.03, 1.29, 11.218], [10.052, 3.119, 6.926], [0.752, 8.235, 6.471], [5.613, 8.226, 10.61], [6.932, 3.774, 1.127], [9.815, 2.705, 1.481], [4.375, 7.404, 8.332], [1.35, 5.404, 4.585]], "B": [[8.781, 11.105, 2.104], [10.931, 5.124, 2.38], [7.397, 9.124, 1.657]], "O": [[4.263, 1.286, 6.68], [8.381, 3.034, 0.314], [10.746, 4.563, 7.661], [6.27, 9.846, 9.895], [1.395, 9.489, 7.639], [0.34, 6.849, 4.877], [3.949, 8.539, 9.719], [3.897, 2.904, 3.381], [10.815, 8.83, 9.58], [11.254, 2.004, 2.652], [3.978, 5.745, 8.201], [4.06, 3.06, 8.565], [6.07, 4.501, 11.087], [6.048, 3.263, 6.875], [1.77, 10.141, 10.126], [6.05, 7.267, 9.076], [1.765, 4.436, 8.677], [6.077, 1.152, 8.516], [6.236, 2.518, 2.135], [4.117, 11.25, 9.647], [3.916, 8.686, 4.292], [1.99, 0.86, 1.131], [10.979, 2.303, 5.651], [9.119, 5.899, 4.169], [11.173, 2.366, 0.243], [10.364, 4.456, 1.392], [10.953, 6.494, 2.411], [6.366, 0.93, 11.043], [8.029, 8.171, 7.764], [4.362, 0.591, 2.214], [8.59, 3.631, 6.227], [6.785, 8.364, 0.756], [4.357, 4.845, 1.72], [8.947, 10.627, 7.752], [1.118, 6.766, 7.408], [4.848, 6.87, 0.262], [10.315, 8.648, 6.51], [9.664, 2.047, 8.235], [9.047, 3.288, 3.388], [1.585, 4.555, 6.041], [3.194, 11.16, 4.919], [2.015, 3.457, 1.655], [1.403, 9.277, 5.12], [8.29, 10.111, 1.246], [6.08, 7.574, 5.136], [9.737, 8.433, 3.714], [7.157, 5.623, 7.277], [8.484, 6.34, 9.564], [5.571, 1.185, 4.384], [8.962, 1.037, 1.51], [2.307, 10.118, 2.75], [8.945, 10.879, 3.417], [8.977, 0.363, 10.104], [7.265, 8.912, 3.012], [4.165, 8.295, 6.91], [0.151, 4.478, 3.575], [7.433, 5.044, 2.266], [0.016, 0.091, 8.669], [5.467, 10.215, 5.778], [3.667, 9.985, 0.588], [6.89, 4.627, 4.733], [3.484, 4.709, 10.556], [8.114, 9.585, 5.525], [2.715, 5.319, 3.537]], "Si": [[3.333, 9.963, 10.251], [8.909, 9.226, 6.898], [0.995, 5.169, 7.417], [8.143, 4.673, 3.673], [4.705, 0.319, 5.438], [10.327, 6.959, 3.861], [9.688, 0.51, 8.672], [7.487, 6.741, 8.396], [5.073, 1.842, 2.976], [2.655, 9.713, 4.27], [0.629, 9.81, 9.021], [5.149, 2.223, 7.71], [4.712, 5.278, 0.167], [5.014, 8.62, 5.593], [5.755, 0.128, 9.78], [8.495, 9.412, 4.007], [1.062, 2.158, 1.354], [3.08, 11.045, 1.674], [7.159, 4.305, 6.332], [3.19, 4.118, 2.578], [3.364, 4.489, 8.96]], "Sr": [[10.021, 4.558, 10.066], [1.447, 0.536, 6.609], [5.541, 6.856, 2.971], [8.678, 8.963, 10.196]]}}, "structure_relaxed_by_dft": {"cubic_cell_side_angstrom": 11.228, "positions_angstrom": {"Al": [[10.657, 2.886, 4.05], [8.003, 1.29, 11.196], [10.01, 3.103, 6.901], [0.755, 8.211, 6.454], [5.583, 8.202, 10.585], [6.913, 3.778, 1.112], [9.799, 2.711, 1.473], [4.352, 7.371, 8.306], [1.364, 5.4, 4.578]], "B": [[8.754, 11.096, 2.11], [10.919, 5.129, 2.364], [7.347, 9.119, 1.662]], "O": [[4.245, 1.272, 6.666], [8.359, 3.032, 0.308], [10.705, 4.551, 7.618], [6.243, 9.817, 9.87], [1.403, 9.46, 7.625], [0.345, 6.842, 4.875], [3.928, 8.509, 9.677], [3.888, 2.88, 3.392], [10.771, 8.799, 9.549], [0.014, 2.008, 2.638], [3.955, 5.711, 8.188], [4.042, 3.035, 8.562], [6.046, 4.483, 11.028], [6.012, 3.259, 6.845], [1.755, 10.109, 10.119], [6.027, 7.245, 9.053], [1.738, 4.402, 8.665], [6.074, 1.157, 8.491], [6.236, 2.522, 2.132], [4.095, 11.224, 9.597], [3.928, 8.659, 4.259], [2.013, 0.866, 1.104], [10.95, 2.29, 5.636], [9.096, 5.889, 4.162], [11.149, 2.366, 0.223], [10.35, 4.457, 1.378], [10.934, 6.502, 2.402], [6.337, 0.933, 11.02], [8.011, 8.144, 7.754], [4.379, 0.573, 2.216], [8.555, 3.611, 6.192], [6.744, 8.341, 0.768], [4.376, 4.81, 1.723], [8.91, 10.606, 7.745], [1.114, 6.749, 7.402], [4.814, 6.849, 0.262], [10.295, 8.649, 6.488], [9.627, 2.052, 8.226], [9.036, 3.288, 3.36], [1.6, 4.542, 6.029], [3.202, 11.129, 4.882], [2.024, 3.455, 1.648], [1.415, 9.252, 5.108], [8.241, 10.108, 1.248], [6.082, 7.534, 5.136], [9.691, 8.42, 3.696], [7.135, 5.603, 7.257], [8.465, 6.318, 9.553], [5.588, 1.17, 4.382], [8.951, 1.052, 1.509], [2.301, 10.087, 2.722], [8.919, 10.868, 3.423], [8.952, 0.355, 10.097], [7.211, 8.919, 3.022], [4.119, 8.233, 6.869], [0.164, 4.481, 3.569], [7.421, 5.05, 2.24], [0.014, 0.09, 8.643], [5.449, 10.168, 5.791], [3.689, 9.958, 0.572], [6.859, 4.622, 4.702], [3.447, 4.684, 10.548], [8.077, 9.572, 5.527], [2.728, 5.312, 3.532]], "Si": [[3.321, 9.934, 10.211], [8.881, 9.206, 6.892], [0.988, 5.152, 7.4], [8.121, 4.666, 3.651], [4.707, 0.309, 5.429], [10.301, 6.955, 3.856], [9.658, 0.512, 8.663], [7.467, 6.714, 8.381], [5.079, 1.832, 2.978], [2.661, 9.681, 4.239], [0.623, 9.781, 9.002], [5.129, 2.217, 7.688], [4.691, 5.257, 0.167], [5.004, 8.578, 5.58], [5.734, 0.133, 9.75], [8.456, 9.403, 4.01], [1.075, 2.157, 1.331], [3.092, 11.016, 1.657], [7.125, 4.295, 6.299], [3.196, 4.101, 2.58], [3.337, 4.458, 8.95]], "Sr": [[10.014, 4.526, 10.034], [1.438, 0.507, 6.56], [5.524, 6.822, 2.974], [8.644, 8.929, 10.196]]}}, "run_times": ["melt and quench on the learned potential PET-MAD-S 1.6 (with VASP's single points, to correct its pressure), 6 runs (96 to 101 atoms): 4,794 to 9,386 s each on 4 vCPUs (AMD EPYC).", "r²SCAN+rVV10 relaxation in VASP, 6 runs (96 to 101 atoms): 223 to 1,555 s each on 16 vCPUs (AMD EPYC, Intel Xeon).", "r²SCAN response to a field in VASP, 4 runs (96 to 101 atoms): 1,153 to 2,056 s each on 16 vCPUs (AMD EPYC).", "r²SCAN+rVV10 force constants in VASP, 4 runs (96 to 101 atoms): 466 to 943 s each on 16 vCPUs (AMD EPYC, Intel Xeon).", "r²SCAN+rVV10 elastic constants in VASP, 6 runs (96 to 101 atoms): 745 to 1,012 s each on 16 vCPUs (AMD EPYC, Intel Xeon).", "HSE06 levels in VASP, 4 runs (96 to 101 atoms): 112 to 169 s each on 16 vCPUs (AMD EPYC, Intel Xeon).", "r²SCAN optical spectrum in VASP, 4 runs (96 to 101 atoms): 430 to 806 s each on 16 vCPUs (AMD EPYC, Intel Xeon)."]}